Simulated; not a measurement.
{"formula": "HfZrAg2Ge4", "space_group": "P4mm", "property": "relaxed structure and formation energy", "method": {"name": "r²SCAN", "program": "dft", "known_error": "On alloys and other crystals with few anions or none in our tests, it missed measured formation enthalpies by 0.05 eV per atom and volumes by 1.5% on average. Its competing phases and elements may have used any of our builds. Put on one zero, their energies agreed within 0.13 meV per atom in nine of ten, but about one magnetic run in fifty ended in another state."}, "notes": ["A learned potential took the relaxation's first steps, and DFT finished it. No distortion of lower symmetry was looked for, except any that an order of spins or orbitals brings, so the crystal may be unstable against one.", "The values with spin–orbit coupling rest on a further run, with no atom moved. All the others leave it out.", "The hull is built from a list of measured and predicted phases of these elements, in the same method. Most of those were relaxed by a learned potential and then loosely by DFT, which in a few left the potential's cell as it was.", "In our tests the cohesive energies of 22 transition metals missed by 0.4 eV per atom on average, and a compound carries its elements' errors in proportion.", "The states at the Fermi level are averaged over about 0.1 eV.", "A label such as Ge1 counts that element's sites, in the structure's order.", "The formation energy is relative to hcp Hf, ω-Zr (lower in r²SCAN than its usual form), fcc Ag and diamond Ge.", "Our list of phases has no other structure of this formula, so none was compared."], "values": {"formation_energy_eV_per_atom": -0.335, "energy_above_hull_meV_per_atom": 79, "cohesive_energy_eV_per_atom": 4.5, "band_gap_eV": 0.0, "states_at_fermi_level_per_eV_per_atom": 0.37, "unenhanced_sommerfeld_coefficient_mJ_per_K2_per_mol_of_atoms": 0.88, "density_g_per_cm3": 9.0, "volume_Å3_per_atom": 17.89, "magnetic_order": "none", "formation_energy_with_spin_orbit_eV_per_atom": -0.335, "band_gap_with_spin_orbit_eV": 0.0, "states_at_fermi_level_with_spin_orbit_per_eV_per_atom": 0.38, "dimensions_of_bonding": 3, "is_polar": true, "nearest_neighbours_Å": {"Ag–Ag": 2.72, "Ge–Ge": 2.72, "Ag–Ge": 2.75, "Hf–Ge": 2.81, "Zr–Ge": 2.82}, "neighbours": {"Hf": "8 Ge (4 at 2.81 and 4 at 2.88 Å) and 4 Ag at 3.27 Å [distorted cuboctahedron]", "Zr": "8 Ge (4 at 2.82 and 4 at 2.90 Å) and 4 Ag at 3.30 Å [distorted cuboctahedron]", "Ag": "4 Ag at 2.72 Å, 4 Ge at 2.75 Å, 2 Hf at 3.27 Å and 2 Zr at 3.30 Å [distorted cuboctahedron]", "Ge1": "4 Ag at 2.75 Å and 4 Zr at 2.82 Å", "Ge2": "4 Ag at 2.75 Å and 4 Hf at 2.81 Å", "Ge3": "4 Ge at 2.72 Å, 2 Hf at 2.88 Å and 2 Zr at 2.90 Å"}, "shortest_distances_of_other_pairs_Å": {"Hf–Hf": 3.85, "Zr–Zr": 3.85}, "lowest_mixture_of_other_formulas": [{"formula": "HfZrGe4", "space_group": "Amm2", "share_of_atoms": 0.75, "formation_energy_eV_per_atom": -0.553, "structure_is_from": "OQMD"}, {"formula": "Ag", "share_of_atoms": 0.25}], "energy_above_that_mixture_meV_per_atom": 79}, "structure": {"cell": {"a": 3.853, "c": 9.641}, "sites": [["Hf", "1a", 0, 0, 0], ["Zr", "1b", 0.5, 0.5, 0.4472], ["Ag", "2c", 0.5, 0, 0.7254], ["Ge", "1a", 0, 0, 0.5213], ["Ge", "1b", 0.5, 0.5, 0.9296], ["Ge", "2c", 0.5, 0, 0.2223]], "relaxed_in": "r²SCAN", "before_relaxation": {"source": "a calculated one from the Open Quantum Materials Database", "space_group": "P4mm", "cell": {"a": 3.897, "c": 9.589}, "sites": [["Hf", "1a", 0, 0, 0], ["Zr", "1b", 0.5, 0.5, 0.4484], ["Ag", "2c", 0.5, 0, 0.7261], ["Ge", "1a", 0, 0, 0.5184], ["Ge", "1b", 0.5, 0.5, 0.9338], ["Ge", "2c", 0.5, 0, 0.2228]]}}, "notes_on_the_results": {"notes": ["No lower state came from starting with parallel or opposed spins."]}, "run_times": {"relaxation_and_ground_state": ["The learned potential PET-MAD, first guess at the structure, which DFT may not use (8 atoms): 13 s on 4 vCPUs (AMD EPYC).", "r²SCAN single point, 8 runs: from 20 s (8 atoms, 72 k-points, spin-polarised) to 79 s (16 atoms, 128 k-points, spin-polarised, light settings) on 4 vCPUs (Intel Xeon), summing to 5.3 min.", "r²SCAN single point (16 atoms, 128 k-points, spin-polarised, light settings): 34 s on 16 vCPUs (Intel Xeon).", "r²SCAN relaxation (8 atoms, 256 k-points, 5 steps): 38 s on 4 vCPUs (Intel Xeon).", "r²SCAN relaxation (8 atoms, 600 k-points, 5 steps): 30 s on 16 vCPUs (Intel Xeon).", "r²SCAN single point with band energies (8 atoms, 294 k-points, bands at 160 k-points): 59 s on 4 vCPUs (Intel Xeon).", "r²SCAN single point with density of states (8 atoms, 128 k-points, 1,024-point k-mesh for the density of states): 30 s on 4 vCPUs (Intel Xeon).", "r²SCAN+SOC single point with density of states (8 atoms, 128 k-points, 1,024-point k-mesh for the density of states): 32 s on 16 vCPUs (Intel Xeon).", "Together these used 56 vCPU-minutes."]}}